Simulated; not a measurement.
{"formula": "Co2(AsO4)Cl", "space_group": "P2_1/m", "property": "altermagnetism and spin splitting", "method": {"name": "r²SCAN+U (U = 2.3 eV on Co)", "program": "dft", "known_error": "Its classing of a given order agreed with a second analysis for all 137 antiferromagnets in our tests, so it is as sure as the calculated order and structure."}, "notes": ["These values belong to the calculated collinear order, which may well not be the real one, and another order would have others.", "The remaining notes are on the crystal's structure and ground state.", "In our tests on oxides, the gap in r²SCAN with a U missed measured ones by 0.5 eV on average, and was about as often too wide as too narrow.", "r²SCAN+U can choose the wrong magnetic order, or give one to a crystal that really has none."], "structure": {"cell": {"a": 4.979, "b": 6.672, "c": 6.791, "beta": 90.77}, "sites": [["Co", "2a", 0, 0, 0], ["Co", "2e", 0.3485, 0.25, 0.2649], ["As", "2e", 0.4928, 0.25, 0.7622], ["O", "2e", 0.2451, 0.25, 0.9396], ["O", "2e", 0.33, 0.25, 0.5494], ["O", "4f", 0.3079, 0.5468, 0.1989], ["Cl", "2e", 0.8352, 0.25, 0.2424]], "relaxed_in": "r²SCAN+U (U = 2.3 eV on Co)", "starting_structure": "a measured one from the Crystallography Open Database"}, "values": {"is_altermagnet": false, "largest_spin_moment_within_a_sphere_μB": 2.59, "best_other_order_less_best_altermagnet_meV_per_magnetic_atom": -12}, "ground_state": {"method": "r²SCAN+U", "program": "dft", "energy_above_hull_meV_per_atom": 0, "magnetic_order": "antiferromagnetic"}, "notes_on_the_results": {"notes": ["In the calculated order, spins are opposed in all of the Co1–Co2 pairs at 2.99 Å and in none of the Co1–Co1 pairs at 3.34 Å. An element's sites are numbered as they come in the structure. The real crystal's pattern can be another.", "It isn't an altermagnet, since a translation takes one spin's atoms to the other's, which makes the two spins' bands the same at every k-point. Of the orders that were searched, the best altermagnet lies 12 meV per Co higher. That compares the best order of each sort on the structure and k-points of the search's rougher runs, and so leaves out what each gains by relaxing."]}}